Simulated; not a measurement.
{"series": "Ions by the loss of I from SiI2X, in the gas", "what_changes": "the ligand X", "about": "These values are gathered from the members' own records, and the series may have further members that aren't given here. A pair of members is compared in the methods that have both. The methods disagree on it if two put it in opposite orders, each by more than any stated margin, and it's otherwise too close to tell if one is within that margin. Signs are counted likewise. A percentage is null where the mean size is within the margin. Agreement between methods doesn't show that they're right.", "quantities": [{"quantity": "the threshold at 0 K of dissociative attachment, with the electron on what is lost, in eV", "methods_and_checks": ["A threshold is the least energy that an electron has to bring for the parts at rest, with no barrier or resonance calculated, and a negative one means that the step gives out energy. Single points in PySCF, in a triple-zeta basis with diffuse functions (quadruple zeta for CCSD(T)), on ωB97X-D3(BJ) structures, with a shared spin–orbit shift and, unless the value is vertical, zero-point energy. A member may never have been made. Each ion has the lowest form that any start reached. Other isomers weren't searched for, and may lie lower. Thresholds of attachment aren't checked against measurements."], "members": [{"member": "e⁻ + SiHI2 → SiHI + I⁻ (X = H)", "ωB97M-V": -1.2, "PBE0-D3(BJ)": -0.83, "r²SCAN-D4": -0.79, "B2GP-PLYP-D3(BJ)": -0.94, "CCSD(T)": -1.13}, {"member": "e⁻ + SiMeI2 → SiMeI + I⁻ (X = Me)", "ωB97M-V": -1.17, "PBE0-D3(BJ)": -0.8, "r²SCAN-D4": -0.76, "B2GP-PLYP-D3(BJ)": -0.9, "CCSD(T)": -1.1}, {"member": "e⁻ + SiFI2 → SiFI + I⁻ (X = F)", "ωB97M-V": -1.73, "PBE0-D3(BJ)": -1.34, "r²SCAN-D4": -1.3, "B2GP-PLYP-D3(BJ)": -1.45, "CCSD(T)": -1.63}, {"member": "e⁻ + SiClI2 → SiClI + I⁻ (X = Cl)", "ωB97M-V": -1.63, "PBE0-D3(BJ)": -1.26, "r²SCAN-D4": -1.24, "B2GP-PLYP-D3(BJ)": -1.36, "CCSD(T)": -1.55}, {"member": "e⁻ + SiBrI2 → SiBrI + I⁻ (X = Br)", "ωB97M-V": -1.61, "PBE0-D3(BJ)": -1.25, "r²SCAN-D4": -1.24, "B2GP-PLYP-D3(BJ)": -1.34, "CCSD(T)": -1.53}, {"member": "e⁻ + SiI3 → SiI2 + I⁻ (X = I)", "ωB97M-V": -1.54, "PBE0-D3(BJ)": -1.2, "r²SCAN-D4": -1.2, "B2GP-PLYP-D3(BJ)": -1.29, "CCSD(T)": -1.48}], "agreement": {"margin": 0.05, "all methods": {"on_each_member's_sign": {"agree": 6, "disagree": 0}, "on_each_pair's_order": {"agree": 11, "disagree": 0, "too_close_to_tell": 4}}, "PBE0-D3(BJ) against ωB97M-V": {"on_each_member's_sign": {"agree": 6, "disagree": 0}, "on_each_pair's_order": {"agree": 12, "disagree": 0, "too_close_to_tell": 3}, "mean_difference": 0.367, "mean_absolute_difference_as_percent_of_the_mean_size": 24.8, "mean_absolute_difference_in_changes_between_members_as_percent_of_their_mean_size": 6.7}, "r²SCAN-D4 against ωB97M-V": {"on_each_member's_sign": {"agree": 6, "disagree": 0}, "on_each_pair's_order": {"agree": 11, "disagree": 0, "too_close_to_tell": 4}, "mean_difference": 0.392, "mean_absolute_difference_as_percent_of_the_mean_size": 26.5, "mean_absolute_difference_in_changes_between_members_as_percent_of_their_mean_size": 14.2}, "B2GP-PLYP-D3(BJ) against ωB97M-V": {"on_each_member's_sign": {"agree": 6, "disagree": 0}, "on_each_pair's_order": {"agree": 12, "disagree": 0, "too_close_to_tell": 3}, "mean_difference": 0.267, "mean_absolute_difference_as_percent_of_the_mean_size": 18.0, "mean_absolute_difference_in_changes_between_members_as_percent_of_their_mean_size": 4.3}, "CCSD(T) against ωB97M-V": {"on_each_member's_sign": {"agree": 6, "disagree": 0}, "on_each_pair's_order": {"agree": 12, "disagree": 0, "too_close_to_tell": 3}, "mean_difference": 0.0767, "mean_absolute_difference_as_percent_of_the_mean_size": 5.2, "mean_absolute_difference_in_changes_between_members_as_percent_of_their_mean_size": 5.8}}}, {"quantity": "the threshold at 0 K of dissociative ionisation, in eV", "methods_and_checks": ["A threshold is the least energy that an electron has to bring for the parts at rest, with no barrier or resonance calculated, and a negative one means that the step gives out energy. Single points in PySCF, in a triple-zeta basis with diffuse functions (quadruple zeta for CCSD(T)), on ωB97X-D3(BJ) structures, with a shared spin–orbit shift and, unless the value is vertical, zero-point energy. A member may never have been made. Each ion has the lowest form that any start reached. Other isomers weren't searched for, and may lie lower. The check that follows covers only the members that are marked as within it. On 16 measured thresholds of dissociative ionisation (of halomethanes, three hydrides and three carbonyls), ωB97M-V is off by a mean of 0.25 eV (2.1%), which passes the limit of 3% that was set beforehand, as do its trends."], "members": [{"member": "e⁻ + SiHI2 → SiHI⁺ + I + 2 e⁻ (X = H)", "ωB97M-V": 10.53, "PBE0-D3(BJ)": 10.78, "r²SCAN-D4": 10.76, "B2GP-PLYP-D3(BJ)": 10.61, "CCSD(T)": 10.58}, {"member": "e⁻ + SiMeI2 → SiMeI⁺ + I + 2 e⁻ (X = Me)", "ωB97M-V": 10.06, "PBE0-D3(BJ)": 10.28, "r²SCAN-D4": 10.24, "B2GP-PLYP-D3(BJ)": 10.17, "CCSD(T)": 10.14}, {"member": "e⁻ + SiFI2 → SiFI⁺ + I + 2 e⁻ (X = F)", "ωB97M-V": 10.67, "PBE0-D3(BJ)": 10.94, "r²SCAN-D4": 10.92, "B2GP-PLYP-D3(BJ)": 10.79, "CCSD(T)": 10.74}, {"member": "e⁻ + SiClI2 → SiClI⁺ + I + 2 e⁻ (X = Cl)", "ωB97M-V": 10.42, "PBE0-D3(BJ)": 10.66, "r²SCAN-D4": 10.61, "B2GP-PLYP-D3(BJ)": 10.53, "CCSD(T)": 10.48}, {"member": "e⁻ + SiBrI2 → SiBrI⁺ + I + 2 e⁻ (X = Br)", "ωB97M-V": 10.31, "PBE0-D3(BJ)": 10.54, "r²SCAN-D4": 10.48, "B2GP-PLYP-D3(BJ)": 10.41, "CCSD(T)": 10.35}, {"member": "e⁻ + SiI3 → SiI2⁺ + I + 2 e⁻ (X = I)", "ωB97M-V": 10.14, "PBE0-D3(BJ)": 10.34, "r²SCAN-D4": 10.27, "B2GP-PLYP-D3(BJ)": 10.21, "CCSD(T)": 10.14}], "agreement": {"margin": 0.05, "all methods": {"on_each_member's_sign": {"agree": 6, "disagree": 0}, "on_each_pair's_order": {"agree": 14, "disagree": 0, "too_close_to_tell": 1}}, "PBE0-D3(BJ) against ωB97M-V": {"on_each_member's_sign": {"agree": 6, "disagree": 0}, "on_each_pair's_order": {"agree": 15, "disagree": 0}, "mean_difference": 0.235, "mean_absolute_difference_as_percent_of_the_mean_size": 2.3, "mean_absolute_difference_in_changes_between_members_as_percent_of_their_mean_size": 10.4}, "r²SCAN-D4 against ωB97M-V": {"on_each_member's_sign": {"agree": 6, "disagree": 0}, "on_each_pair's_order": {"agree": 14, "disagree": 0, "too_close_to_tell": 1}, "mean_difference": 0.192, "mean_absolute_difference_as_percent_of_the_mean_size": 1.9, "mean_absolute_difference_in_changes_between_members_as_percent_of_their_mean_size": 18.2}, "B2GP-PLYP-D3(BJ) against ωB97M-V": {"on_each_member's_sign": {"agree": 6, "disagree": 0}, "on_each_pair's_order": {"agree": 14, "disagree": 0, "too_close_to_tell": 1}, "mean_difference": 0.0983, "mean_absolute_difference_as_percent_of_the_mean_size": 0.9, "mean_absolute_difference_in_changes_between_members_as_percent_of_their_mean_size": 8.1}, "CCSD(T) against ωB97M-V": {"on_each_member's_sign": {"agree": 6, "disagree": 0}, "on_each_pair's_order": {"agree": 14, "disagree": 0, "too_close_to_tell": 1}, "mean_difference": 0.05, "mean_absolute_difference_as_percent_of_the_mean_size": 0.5, "mean_absolute_difference_in_changes_between_members_as_percent_of_their_mean_size": 11.5}}}, {"quantity": "the threshold at 0 K of dissociative attachment, with the electron on what remains, in eV", "methods_and_checks": ["A threshold is the least energy that an electron has to bring for the parts at rest, with no barrier or resonance calculated, and a negative one means that the step gives out energy. Single points in PySCF, in a triple-zeta basis with diffuse functions (quadruple zeta for CCSD(T)), on ωB97X-D3(BJ) structures, with a shared spin–orbit shift and, unless the value is vertical, zero-point energy. A member may never have been made. Each ion has the lowest form that any start reached. Other isomers weren't searched for, and may lie lower. Thresholds of attachment aren't checked against measurements."], "members": [{"member": "e⁻ + SiHI2 → SiHI⁻ + I (X = H)", "ωB97M-V": 0.32, "PBE0-D3(BJ)": 0.54, "r²SCAN-D4": 0.54, "B2GP-PLYP-D3(BJ)": 0.53, "CCSD(T)": 0.33}, {"member": "e⁻ + SiMeI2 → SiMeI⁻ + I (X = Me)", "ωB97M-V": 0.65, "PBE0-D3(BJ)": 0.89, "r²SCAN-D4": 0.88, "B2GP-PLYP-D3(BJ)": 0.85, "CCSD(T)": 0.64}, {"member": "e⁻ + SiFI2 → SiFI⁻ + I (X = F)", "ωB97M-V": 0.12, "PBE0-D3(BJ)": 0.35, "r²SCAN-D4": 0.39, "B2GP-PLYP-D3(BJ)": 0.32, "CCSD(T)": 0.16}, {"member": "e⁻ + SiClI2 → SiClI⁻ + I (X = Cl)", "ωB97M-V": -0.14, "PBE0-D3(BJ)": 0.09, "r²SCAN-D4": 0.11, "B2GP-PLYP-D3(BJ)": 0.06, "CCSD(T)": -0.12}, {"member": "e⁻ + SiBrI2 → SiBrI⁻ + I (X = Br)", "ωB97M-V": -0.22, "PBE0-D3(BJ)": 0.01, "r²SCAN-D4": 0.01, "B2GP-PLYP-D3(BJ)": -0.02, "CCSD(T)": -0.22}, {"member": "e⁻ + SiI3 → SiI2⁻ + I (X = I)", "ωB97M-V": -0.33, "PBE0-D3(BJ)": -0.09, "r²SCAN-D4": -0.1, "B2GP-PLYP-D3(BJ)": -0.11, "CCSD(T)": -0.32}], "agreement": {"margin": 0.05, "all methods": {"on_each_member's_sign": {"agree": 4, "disagree": 1, "too_close_to_tell": 1}, "on_each_pair's_order": {"agree": 15, "disagree": 0}}, "PBE0-D3(BJ) against ωB97M-V": {"on_each_member's_sign": {"agree": 4, "disagree": 1, "too_close_to_tell": 1}, "on_each_pair's_order": {"agree": 15, "disagree": 0}, "mean_difference": 0.232, "mean_absolute_difference_as_percent_of_the_mean_size": 78.1, "mean_absolute_difference_in_changes_between_members_as_percent_of_their_mean_size": 1.9}, "r²SCAN-D4 against ωB97M-V": {"on_each_member's_sign": {"agree": 4, "disagree": 1, "too_close_to_tell": 1}, "on_each_pair's_order": {"agree": 15, "disagree": 0}, "mean_difference": 0.238, "mean_absolute_difference_as_percent_of_the_mean_size": 80.3, "mean_absolute_difference_in_changes_between_members_as_percent_of_their_mean_size": 4.6}, "B2GP-PLYP-D3(BJ) against ωB97M-V": {"on_each_member's_sign": {"agree": 4, "disagree": 1, "too_close_to_tell": 1}, "on_each_pair's_order": {"agree": 15, "disagree": 0}, "mean_difference": 0.205, "mean_absolute_difference_as_percent_of_the_mean_size": 69.1, "mean_absolute_difference_in_changes_between_members_as_percent_of_their_mean_size": 1.9}, "CCSD(T) against ωB97M-V": {"on_each_member's_sign": {"agree": 6, "disagree": 0}, "on_each_pair's_order": {"agree": 15, "disagree": 0}, "mean_difference": 0.0117, "mean_absolute_difference_as_percent_of_the_mean_size": 5.1, "mean_absolute_difference_in_changes_between_members_as_percent_of_their_mean_size": 4.6}}}]}